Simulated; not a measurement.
{"formula": "EuHg", "space_group": "Pm-3m", "property": "surface energy and work function", "of": {"face": "(1 0 0)", "termination": "half a plane of Hg, with Eu at 1.91 Å beneath it as cut"}, "method": {"name": "r²SCAN on a slab", "program": "dft", "known_error": "In our r²SCAN tests on four faces of Fe and Ni, work functions were 0.25 to 1.0 eV too low, and Fe's mean surface energy matched measurement; other magnets' are untested."}, "notes": ["The slab was started in the crystal's magnetic order, and no other was tried at the face.", "The surface stress is rough: in our test on one face of a metal, it went from 0.8 to 1.9 N/m with the mesh and the thickness.", "The moments are sizes, for each element's outermost atoms, however deep those lie. Each is within a sphere whose radius is about 0.4 of its atom's shortest bond, so a change in that bond at the face changes the value by that alone.", "The cut leaves half of one plane on each side, and a face that ends in a whole plane can have very different values.", "The cut breaks 26.6 Eu–Hg (3.34 Å) and 6.6 Eu–Eu (3.81 Å) bonds per nm², for the two new faces together.", "The slab is bare and stoichiometric. A learned potential (PET-OMat) chose its cut and starting positions, from which r²SCAN relaxed it. A reconstruction may have been missed, and no other thickness was tried.", "The values leave out spin–orbit coupling.", "The remaining notes are on the crystal's structure and ground state.", "r²SCAN puts Eu's filled 4f levels too high, which narrows the gap of a compound of divalent Eu or closes it, and its volume can be 5% too small.", "r²SCAN can choose the wrong magnetic order in a metal."], "caution": "The crystal's structure or ground state is in some doubt; see the notes after the results.", "values": {"surface_energy_J_per_m2": 0.88, "work_function_eV": 3.53, "tensile_surface_stress_averaged_over_directions_N_per_m": 0.1, "outer_atoms_move_out_from_slab_middle_A": {"Hg": -0.11}, "moment_within_spheres_of_topmost_atoms_μB": {"Eu": 6.94}, "their_moment_within_spheres_in_the_crystal_μB": {"Eu": 6.94}}, "structure": {"cell": {"a": 3.859}, "sites": [["Eu", "1a", 0, 0, 0], ["Hg", "1b", 0.5, 0.5, 0.5]], "relaxed_in": "r²SCAN", "starting_structure": "a measured one from the Crystallography Open Database", "slab": {"atoms": 24, "thickness_A": 11.4, "surface_cell": {"a": 5.49, "b": 10.98, "gamma": 90.0}}}, "ground_state": {"method": "r²SCAN", "program": "dft", "energy_above_hull_meV_per_atom": 0, "magnetic_order": "antiferromagnetic"}, "notes_on_the_results": {"notes": ["Another cut of this face gives 0.86 J/m², as the mean of its two sides.", "The remaining notes are on the crystal's structure and ground state.", "In its magnetic order, a distortion strains the crystal by up to 1.2%, which is averaged out in the structure that is given.", "Spin–orbit coupling takes the ground state's density of states at the Fermi level from 0.69 to 0.82 per eV per atom."]}, "run_times": {"this_property": ["The learned potential PET-OMat, first guess at the structure, which DFT may not use (4 atoms): 7 s on 4 vCPUs (AMD EPYC).", "The learned potential PET-OMat, screening and relaxations of candidate slabs, 3 runs (at most 96 atoms): from 29 s (1 face) to 61 s (8 faces) on 16 vCPUs (AMD EPYC), summing to 2.0 min.", "r²SCAN relaxation in a fixed cell, 5 runs (spin-polarised, cell with vacuum): from 23 s (12 atoms, 49 k-points, 3 steps) to 4.7 min (24 atoms, 28 k-points, 4 steps) on 16 vCPUs (Intel Xeon), summing to 11 min.", "r²SCAN single point, 6 runs (spin-polarised): from 23 s (8 atoms, 850 k-points) to 5.0 min (24 atoms, 50 k-points, cell with vacuum) on 16 vCPUs (Intel Xeon), summing to 13 min.", "r²SCAN single point, 3 runs (4 atoms, spin-polarised): from 37 s (1,700 k-points) to 2.5 min (1,800 k-points) on 4 vCPUs (Intel Xeon), summing to 4.8 min.", "Together these used 7.1 vCPU-hours.", "These runs were for 5 cuts of its faces together."]}}